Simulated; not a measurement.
{"formula": "Ti3O5(OH)2", "space_group": "C2/m", "property": "relaxed structure and ground state", "method": {"name": "optB88-vdW", "program": "VASP 6.6.1", "in_general": "The crystal is relaxed with density functional theory in VASP, a plane-wave PAW code, using optB88-vdW, a nonlocal van der Waals functional, with spin. DFT starts from a learned potential's guess (PET-MAD or PET-OMat) where that lies near the starting structure, and from the starting structure too where the guess goes far. A few collinear magnetic orders are tried wherever a moment survives, and the relaxation keeps the starting symmetry unless such an order lowers it. All this is at 0 K, for perfectly ordered crystals, without zero-point energy, spin–orbit coupling or a Hubbard U. VASP gives the energies, forces and stresses, and our own optimiser moves the atoms and the cell, with the stress corrected for the finite cutoff."}, "structure": {"cell": {"a": 15.973, "b": 3.742, "c": 9.484, "beta": 98.51}, "sites": [["Ti", "4i", 0.1234, 0, 0.3484], ["Ti", "4i", 0.1738, 0, 0.016], ["Ti", "4i", 0.2286, 0, 0.7158], ["O", "4i", 0.0142, 0, 0.3573], ["O", "4i", 0.079, 0, 0.1157], ["O", "4i", 0.1332, 0, 0.8312], ["O", "4i", 0.1699, 0, 0.5444], ["O", "4i", 0.2395, 0, 0.2443], ["O", "4i", 0.2934, 0, 0.9551], ["O", "4i", 0.3463, 0, 0.6701], ["H", "4i", 0.0176, 0, 0.1021], ["H", "4i", 0.0432, 0, 0.6984]], "relaxed_in": "optB88-vdW", "starting_structure": "a calculated one from the Materials Project", "before_relaxation": {"space_group": "C2/m", "cell": {"a": 16.74, "b": 3.778, "c": 9.507, "beta": 100.28}, "sites": [["Ti", "4i", 0.1271, 0, 0.3397], ["Ti", "4i", 0.1771, 0, 0.007], ["Ti", "4i", 0.2311, 0, 0.7113], ["O", "4i", 0.0217, 0, 0.3448], ["O", "4i", 0.0868, 0, 0.1059], ["O", "4i", 0.1393, 0, 0.8204], ["O", "4i", 0.1746, 0, 0.5368], ["O", "4i", 0.2386, 0, 0.2476], ["O", "4i", 0.2925, 0, 0.9601], ["O", "4i", 0.3452, 0, 0.6755], ["H", "4i", 0.0282, 0, 0.0948], ["H", "4i", 0.037, 0, 0.6942]]}}, "values": {"volume_Å3_per_atom": 11.68, "density_g_per_cm3": 3.05, "formation_energy_eV_per_atom": -2.673, "band_gap_eV": 3.09, "least_direct_gap_eV": 3.13, "magnetic_order": "none"}, "notes_on_the_results": {"notes": ["Relaxed Ti₃O₅(OH)₂: space group C2/m, 24 atoms in the primitive cell, 11.68 Å³ per atom, 3.05 g/cm³", "Neighbours: Ti1 has 6 O (4 at 1.76 to 1.95 and 2 at 2.22 to 2.23 Å) [TiO₆ octahedron, uneven bonds, angles 74 to 105°]. Ti2 has 6 O at 1.78 to 2.26 Å [TiO₆ octahedron, uneven bonds, angles 78 to 107°]. Ti3 has 6 O (5 at 1.75 to 2.00 and 1 at 2.35 Å) [TiO₆ octahedron, uneven bonds, angles 75 to 105°]. O1 has 1 H at 0.99 Å and 1 Ti at 1.76 Å. O2 has 1 H at 0.97 Å and 2 Ti at 1.90 and 2.22 Å (Ti–O–Ti 110°). O3 has 1 H at 1.77 Å on another atom and 2 Ti at 1.78 and 2.00 Å (Ti–O–Ti 110°). O4 has 2 Ti at 1.75 and 1.90 Å (171° apart). O5 has 4 Ti (2 at 1.96, 1 at 2.23 and 1 at 2.26 Å, the nearest two 145° apart). O6 has 4 Ti (2 at 1.95, 1 at 2.08 and 1 at 2.35 Å). O7 has 3 Ti (2 at 1.95 and 1 at 1.99 Å). H1 has 1 O at 0.97 Å, and faces 1 O at 2.39 Å (O–H···O 129°). H2 has 1 O at 0.99 Å, and faces 1 O at 1.77 Å (O–H···O 167°). The shortest Ti–Ti distance is 3.10 Å.", "The strongest bonds, judged by their lengths, form layers, and the shortest contact between those is O–H at 1.77 Å. Between atoms other than H it is O–O at 2.74 Å.", "DFT ends in this structure both from the starting structure and from a learned potential's guess.", "Formation energy: −2.673 eV per atom, from hcp Ti (space group P6_3/mmc), O₂ molecules and H₂ molecules.", "Magnetism: no moments survive from a start with parallel spins.", "Band gap (optB88-vdW): 3.09 eV, indirect, from a point near k = (0.23, 0.13, 0.22) to the zone-boundary point k = (1, 0, 0). The least direct gap is 3.13 eV, at a point near k = (0.3, 0, 0.2). Here k is in the reciprocal axes of the conventional cell."]}, "run_times": {"this_calculation": ["VASP, optB88-vdW single point, 2 runs (24 atoms, 25 k-points, spin-polarised, light settings): 88 s to 1.9 min each on 32 vCPUs (AMD EPYC).", "The learned potential PET-OMat, finite-difference Hessian to precondition DFT's relaxation, 3 runs (24 atoms): 11 to 13 s each on 4 vCPUs, summing to 36 s.", "VASP, optB88-vdW relaxation, 3 runs (24 atoms): from 5.0 min (15 k-points, 6 steps) to 10 min (25 k-points, 5 steps) on 32 vCPUs (AMD EPYC), summing to 22 min.", "VASP, optB88-vdW single point with band energies (24 atoms, 36 k-points, bands at 150 k-points): 8.4 min on 32 vCPUs (Intel Xeon).", "Together these used 18 vCPU-hours."]}}